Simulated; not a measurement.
{"formula": "CdPb2O2At2", "space_group": "C2/m", "property": "band gap", "method": {"name": "HSE06, without phonons or spin–orbit coupling, but for the values that name the coupling", "program": "dft", "known_error": "In our tests on ten halides of Tl or Pb, HSE06 without spin–orbit coupling missed the measured gap by 0.3 eV on average, either way."}, "notes": ["HSE06's band edges were sought on its k-mesh, at points where the ground state's bands lie at or near their edges, and where its own levels pointed to a narrower gap. So a place that symmetry doesn't fix is usually taken from those bands, and is only rough.", "The change that spin–orbit coupling makes to the gap is from HSE06 made self-consistent with it.", "In our tests on five halides of Tl or Pb, HSE06's gap with the coupling was 0.4 to 1.0 eV narrower than the measured one.", "Coordinates of k are in the reciprocal axes of the conventional cell.", "The remaining notes are on the crystal's structure and ground state.", "Nearly all the compounds of At from which the hull is built are copies of like elements' compounds, so a missing competing phase is likelier than usual.", "Spin–orbit coupling, left out unless a result names it, is strong in At. In our r²SCAN tests it raised four astatides' formation energies by 0.2 eV per At atom, lowered KAtF₄'s by as much, and narrowed the astatides' gaps by up to 0.9 eV."], "structure": {"cell": {"a": 12.588, "b": 4.073, "c": 8.519, "beta": 121.94}, "sites": [["Cd", "2a", 0, 0, 0], ["Pb", "4i", 0.1967, 0, 0.795], ["O", "4i", 0.1909, 0, 0.0588], ["At", "4i", 0.4285, 0, 0.6766]], "relaxed_in": "r²SCAN+rVV10", "starting_structure": "a guess, made by putting other elements into another crystal's structure, with its cell estimated from like compounds, by learned potentials and a fit to DFT's volumes"}, "values": {"band_gap_eV": 2.57, "gap_type": "indirect", "valence_top_at": "zone-boundary point k = (1, 0, 0)", "conduction_bottom_at": "near k = (1, 0, −0.4)", "least_direct_gap_eV": 2.73, "least_direct_gap_at": "near k = (1.03, 0, −0.28)", "band_gap_with_spin_orbit_eV": 1.79, "least_direct_gap_with_spin_orbit_eV": 1.86}, "ground_state": {"method": "r²SCAN+rVV10", "program": "dft", "energy_above_hull_meV_per_atom": 2, "band_gap_eV": 2.19, "band_gap_with_spin_orbit_eV": 1.48, "magnetic_order": "none"}, "run_times": {"this_property": ["HSE06 single point with band energies, 2 runs (7 atoms): 17 s (24 k-points, bands at 4 k-points) and 53 s (72 k-points, bands at 6 k-points) on 16 vCPUs (Intel Xeon).", "HSE06+SOC single point with band energies (7 atoms, 24 k-points, bands at 4 k-points): 4.4 min on 16 vCPUs (Intel Xeon).", "Together these used 90 vCPU-minutes."]}}